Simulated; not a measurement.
{"formula": "AlAs", "space_group": "P6_3mc", "property": "point defect", "of": {"defect": "V on Al's site"}, "method": {"name": "r²SCAN supercell at one k-point, searched from several starting structures in PBEsol, corrected for its size, and set against HSE06's band edges", "program": "VASP 6.6.1, with our DFT code for the band edges and the permittivity, and pydefect 0.10.1 for the correction", "known_error": "Twenty-nine levels of Ti to Cu, nearly all in tetrahedral semiconductors, were 0.2 eV from measured ones on average, but both in gaps of over 3.5 eV were 0.8 too high; formation energies were 0.5 eV off for Schottky and Frenkel pairs, nearly all in halides, and a like calculation of neutral oxygen vacancies was 0.8 eV off."}, "notes": ["Charges from +2 to −4 were calculated, in a supercell of 48 atoms whose images lie 10.4 Å apart. There, at one mean-value k-point, away from Γ, VASP relaxed 41 defect structures with PBEsol, and then, with r²SCAN, the best at each charge that the defect held. A relaxation stops, often at its first step in the second functional, once it is predicted to gain under 4 meV more in the first or 8 meV in the second, and that gain is counted. One that runs out of steps may have up to 50 meV left. The size correction (after Kumagai and Oba) uses a static permittivity of 10.0 to 10.7 by axis.", "Where V has a partly filled d or f shell, its levels are less sure, since r²SCAN misplaces such a shell.", "The remaining notes are on the crystal's structure and ground state.", "The gap in r²SCAN is typically 20 to 30% too narrow, by our tests."], "caution": "Some of these results are doubtful; see the notes after them.", "values": {"host_band_gap_eV": 2.39, "stable_charges": [1, 0, -1], "transition_levels": [{"charges": "+1/0", "above_valence_band_eV": 0.06, "below_conduction_band_eV": 2.34}, {"charges": "0/-1", "above_valence_band_eV": 1.71, "below_conduction_band_eV": 0.69}], "formation_energy_with_fermi_level_at_valence_band_top_eV": {"+2": 1.58, "+1": 1.24, "0": 1.29, "-1": 3.0, "-2": 5.7}, "formation_energy_with_fermi_level_in_mid_gap_eV": 1.29, "growth_for_these_energies": {"favours_the_defect": "most", "chemical_potentials_from_elements_at_0_K_eV": {"V": -1.32, "Al": -1.24}, "in_equilibrium_with": ["solid VAs from the Materials Project"]}, "unpaired_electrons": {"+1": 1, "0": 2, "-1": 3}, "capture_of_a_carrier": {"charge_before": -1, "captures": "hole", "zero_phonon_line_eV": 1.71, "relaxation_energy_eV": 0.16, "mean_phonon_energy_meV": 30, "huang_rhys_factor": 5.4, "classical_barrier_to_nonradiative_capture_eV": 3.66, "emission_peak_if_radiative_eV": 1.54, "emission_width_at_300_K_eV": 0.23}}, "structure": {"cell": {"a": 4.007, "c": 6.586}, "sites": [["Al", "2b", "1/3", "2/3", 0], ["As", "2b", "1/3", "2/3", 0.3744]], "relaxed_in": "r²SCAN", "starting_structure": "a calculated one from the Alexandria database"}, "ground_state": {"method": "r²SCAN", "program": "our DFT code", "energy_above_hull_meV_per_atom": 6, "magnetic_order": "none"}, "notes_on_the_results": {"notes": ["Aligned by the mean electrostatic potential, HSE06's valence-band top lies 0.22 eV below r²SCAN's, and its conduction-band bottom 0.05 eV above r²SCAN's, whose gap is 2.12 eV with the supercell's settings. Unless it is said below, a deep level stays put while those edges move, so its depth changes by that edge's shift.", "At a charge of +1, with one unpaired electron and 81% of the atoms' spin on one V, it has 4 As at 2.44 Å, where Al had 4 As at 2.46 Å. At a charge of 0, with two unpaired electrons and 89% of the atoms' spin on one V, it has 4 As at 2.48 Å, where Al had 4 As at 2.46 Å. At a charge of −1, with three unpaired electrons and 92% of the atoms' spin on one V, it has 4 As at 2.51 to 2.54 Å, where Al had 4 As at 2.46 Å.", "At a charge of −1 the defect can capture a hole from the valence-band top, which frees 1.71 eV. The atoms then move, by 2.0 amu^½ Å in mass-weighted distance, and give 0.16 eV to phonons, so the emission peaks at 1.54 eV. Of that relaxation, 0.04 eV is the correction for the cell's size, mostly for the ions' polarisation beyond it. The motion and its forces are only those within the cell. By the forces that set off that motion, the phonons' mean energy is 30 meV, and so the Huang–Rhys factor is 5.4. That makes the band 0.16 eV wide at half its height in the cold, and 0.23 eV at 300 K. The two states' parabolas cross 3.7 eV up, which is the classical barrier to capture without light. Any error in HSE06's gap passes into these energies. Stiff modes rule the phonons' mean energy, so the Huang–Rhys factor is a lower bound. This isn't the light of a transition within V's own d or f shells, which wasn't calculated. In our tests in GaN, this method's emission peaks were 0.15 to 0.9 eV too low.", "With the Fermi level at the valence-band top, the formation energy is 9.00 eV at a charge of −3 and 12.01 eV at −4. By these runs those charges are never stable, and in a larger cell the defect may not keep them.", "At a charge of +2, where it isn't stable, the last carriers may be the band's own, which only so small a cell holds near the defect. The level (+1/0) lies inside r²SCAN's own valence band, and would leave the gap if it moved with that edge to HSE06's. The level (+1/0) lies so near the valence-band top that the charge +1 may not be stable. Only the nearest neighbours are listed, so longer bonds may be left out.", "The remaining notes are on the crystal's structure and ground state.", "The crystal lies 6 meV per atom above another structure of this formula, a measured one (COD 1540257) in space group F-43m."]}, "run_times": {"this_property": ["Our DFT code, r²SCAN single point (4 atoms, 144 k-points): 5 s on 4 vCPUs (Intel Xeon).", "Our DFT code, HSE06 single point with band energies (4 atoms, 144 k-points, bands at 1 k-point): 11 s on 16 vCPUs (Intel Xeon).", "Our DFT code, r²SCAN single point with band energies (4 atoms, 245 k-points, bands at 4 k-points): 6 s on 4 vCPUs (Intel Xeon).", "Our DFT code, r²SCAN DFPT Γ-point phonons, permittivity and Born charges with their ground state (4 atoms, 196 k-points, 600-point k-mesh for the density and further k-points of its own for the field's response): 38 s on 4 vCPUs (AMD EPYC).", "pydefect, finite-size charge corrections, 41 runs: 2 to 4 s each on 4 vCPUs, summing to 1.8 min.", "Its runs, timed or not, include those on the perfect crystal, and any on an element, but not those behind its hull of competing phases."]}}